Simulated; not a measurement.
{"material": "amorphous La₅₈Hf₄₂ oxide", "nominal_atomic_percent": {"Hf": 15.5, "La": 21.4, "O": 63.1}, "how_its_cells_were_made": "The learned potential PET-MAD-S 1.6 cooled 6 melts of about 102 atoms (starting temperature 4300 to 4500 K) at 95 to 99 K/ps, with its pressure corrected to DFT's, to 45% of their starting temperature, and then to 300 K in a few ps. VASP, in r²SCAN+rVV10 without spin, then relaxed each glass's atoms and volume at 0 K. Springs kept the hot anions from pairing. So fast a quench leaves more disorder than a real glass has, and the composition may really crystallise or unmix.", "cell": "Number 2 of 6. One cell's values scatter about the glass's.", "atoms_in_the_cell": {"Hf": 16, "La": 22, "O": 65}, "structure": {"method": "A learned potential's quench, last relaxed in r²SCAN+rVV10 by our DFT code.", "cubic_cell_side_angstrom": 11.574, "positions_angstrom": {"Hf": [[8.27, 3.41, 7.67], [9.5, 8.94, 7.67], [1.18, 8.46, 4.32], [2.31, 5.23, 0.57], [11.51, 3.02, 7.0], [2.65, 5.72, 6.89], [0.34, 3.38, 10.22], [10.62, 3.28, 1.78], [8.95, 9.11, 10.75], [4.69, 2.7, 3.06], [1.87, 11.06, 9.94], [5.52, 5.74, 11.3], [6.29, 2.75, 11.22], [0.26, 10.8, 7.15], [5.04, 3.3, 5.97], [5.45, 11.21, 11.41]], "La": [[6.75, 8.5, 1.4], [2.74, 0.9, 5.62], [5.09, 10.67, 3.7], [6.55, 6.6, 7.37], [8.15, 0.8, 1.71], [9.93, 5.81, 5.43], [4.48, 8.56, 9.84], [3.5, 2.65, 9.21], [2.14, 1.58, 1.18], [4.54, 6.81, 3.75], [3.34, 8.94, 6.63], [9.26, 0.89, 9.69], [1.69, 4.65, 3.83], [11.01, 10.69, 1.57], [8.57, 9.14, 4.35], [0.45, 7.41, 9.7], [10.39, 7.07, 1.8], [8.89, 5.41, 10.34], [6.18, 11.33, 7.22], [7.55, 4.67, 2.56], [9.13, 1.01, 5.21], [2.41, 8.6, 1.07]], "O": [[4.08, 10.98, 9.86], [4.5, 9.52, 0.67], [10.82, 8.77, 11.45], [3.9, 4.29, 7.43], [5.78, 6.35, 1.68], [6.25, 2.58, 1.76], [0.95, 6.66, 0.38], [3.17, 3.13, 4.92], [4.89, 4.04, 10.53], [6.18, 6.69, 9.72], [9.59, 4.96, 1.13], [7.18, 10.95, 5.23], [0.58, 8.88, 2.5], [5.4, 8.9, 7.72], [4.44, 6.61, 6.16], [4.56, 1.71, 7.18], [8.95, 2.68, 2.84], [4.59, 1.54, 11.43], [0.83, 3.78, 0.82], [3.28, 3.73, 1.94], [3.23, 8.89, 3.78], [9.31, 11.03, 0.0], [10.3, 2.86, 8.6], [8.63, 10.19, 8.92], [8.99, 8.98, 2.08], [6.74, 9.65, 10.83], [1.33, 2.98, 8.35], [2.51, 7.1, 8.2], [11.51, 8.82, 7.65], [10.31, 2.49, 11.37], [10.89, 7.74, 4.54], [2.2, 4.35, 10.35], [9.67, 3.36, 6.05], [9.9, 10.54, 6.37], [11.51, 11.28, 9.11], [11.13, 4.61, 3.36], [7.1, 0.9, 10.97], [2.14, 9.05, 10.2], [7.1, 4.54, 0.22], [0.06, 1.51, 2.22], [8.41, 7.83, 6.44], [4.3, 10.83, 5.85], [6.29, 11.11, 1.75], [9.41, 11.3, 3.38], [1.59, 10.92, 0.46], [5.36, 4.4, 4.04], [6.2, 8.56, 3.7], [6.69, 4.16, 6.66], [8.57, 6.36, 3.72], [9.56, 7.73, 9.29], [11.15, 5.17, 9.89], [5.61, 1.8, 4.66], [2.21, 10.99, 7.8], [2.55, 6.34, 2.45], [8.34, 7.35, 0.08], [3.52, 0.98, 3.1], [1.73, 1.51, 10.44], [3.71, 6.63, 11.37], [8.02, 1.36, 7.36], [1.29, 10.08, 5.45], [0.79, 4.73, 6.26], [8.68, 5.38, 7.86], [0.22, 1.19, 6.22], [7.61, 3.17, 9.57], [2.06, 6.82, 5.21]]}}, "density": {"method": "The volume that VASP's r²SCAN+rVV10 gave after the learned potential's quench.", "known_error": "It was 4% from the measured density (root mean square) in 45 oxide glasses and dense films.", "g_per_cm3": 7.44}, "thermal_conductivity": {"method": "Calculated by the harmonic theory of Allen and Feldman, in r²SCAN+rVV10 without spin, by our plane-wave PAW DFT code. That relaxed the cell's atoms again at its volume, to 0.003 eV/Å, and found its force constants by perturbation theory, at 500 eV and Γ. They were interpolated to 4×4×4 wavevectors, with the long-ranged forces of the Born charges. A mode's diffusivity sums its couplings to the others by the heat flux, and we gave that sum's delta function a Gaussian's standard deviation of 0.86 meV, which is four spacings of the lower half of the modes. The modes have Bose–Einstein statistics, and the structure is frozen at every temperature. Anharmonicity, the long free paths of sound waves, any electrons' heat and a film's interfaces are left out.", "known_error": "It usually reads low, and it failed its check on films. For about 55 bulk oxide glasses at room temperature, it gave a median 0.8 of the measured value, and 0.65 to 1.1 for eight in ten. About a quarter of those were measured as diffusivities, which we multiplied by our own heat capacities. For 19 oxide and nitride films the median was 0.8 too, but that range was 0.5 to 1.6, and it predicted the changes between one laboratory's films no better than assuming none. In–Zn and In–Ga–Zn oxides read 0.45 to 0.75, and no oxide of Hf or Zr could be checked. Other temperatures are nearly unchecked, and the cold values can be much lower still, as Si₃N₄'s was at 100 K.", "at_300_k_w_per_m_k": 0.724, "along_x_y_and_z_at_300_k_w_per_m_k": [0.737, 0.741, 0.694], "by_temperature_w_per_m_k": {"100 K": 0.407, "150 K": 0.536, "200 K": 0.625, "250 K": 0.684, "300 K": 0.724, "400 K": 0.772, "500 K": 0.797, "600 K": 0.812}}, "dielectric_response": {"method": "Perturbation theory in r²SCAN+rVV10 by our DFT code, on a shifted 2×2×2 mesh, with the ions' part from the harmonic modes at Γ. One soft mode can dominate that part in a cell.", "known_error": "These weren't themselves checked against measurements. In 356 oxide cells both constants were a median 2% above those of a method in VASP, whose static constant erred by about 25% against measured oxides. That one was 1.6 to 1.8 times too high for five of nine films with much La or Zr, and only 0.4 to 0.6 of the four highest measured constants, those of Nb₂O₅, SrTa₂O₆, LaLuO₃ and a bismuth borate.", "electronic_dielectric_constant": 4.26, "static_dielectric_constant": 22.6, "mean_born_charges_e": {"Hf": 4.72, "La": 4.15, "O": -2.57}}, "run_times": ["r²SCAN+rVV10 relaxation, perturbation theory with a field and Allen–Feldman sums in our DFT code (103 atoms): 930 s on 16 vCPUs (AMD EPYC)."]}